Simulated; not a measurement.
{"formula": "LaMg4Cu2", "space_group": "P4_2/mnm", "property": "electric field gradients and quadrupole couplings", "method": {"name": "r²SCAN", "program": "dft", "known_error": "In our tests on 74 crystals, 83 quadrupole couplings of various elements lay typically 10% from the measured ones, and within 25% four times in five, though small ones can be far off."}, "notes": ["The gradients are for atoms at rest. Vzz is the tensor's principal value of largest size. A coupling is the size of eQVzz/h, for the isotope's tabulated quadrupole moment Q (Stone, IAEA, INDC(NDS)-0833, 2021)."], "caution": "Some of these results are doubtful; see the notes after them.", "values": {"sites": {"La": {"Vzz_1e21_V_per_m2": -3.98, "asymmetry": 0.79, "isotope": "139La", "quadrupole_coupling_size_MHz": 19.8, "highest_NQR_line_MHz": 3.97}, "Mg": {"Vzz_1e21_V_per_m2": 0.87, "asymmetry": 0.17, "isotope": "25Mg", "quadrupole_coupling_size_MHz": 4.19, "highest_NQR_line_MHz": 1.25}, "Cu": {"Vzz_1e21_V_per_m2": 2.81, "asymmetry": 0.61, "Vzz_axis": "at right angles to c", "isotope": "63Cu", "quadrupole_coupling_size_MHz": 14.9, "highest_NQR_line_MHz": 7.93}}}, "structure": {"cell": {"a": 8.063, "c": 4.538}, "sites": [["La", "2a", 0, 0, 0], ["Mg", "8i", 0.1646, 0.5841, 0], ["Cu", "4f", 0.2711, 0.2711, 0]], "relaxed_in": "r²SCAN", "starting_structure": "a calculated one from the Alexandria database"}, "ground_state": {"method": "r²SCAN", "program": "dft", "energy_above_hull_meV_per_atom": 28, "magnetic_order": "none"}, "notes_on_the_results": {"notes": ["By Löwdin's projections, Cu's d orbitals hold 9.81 electrons, and dxy + dx²−y² − (dxz + dyz)/2 − dz² is +0.02, with z along the axis of Vzz. These counts move charge from anions to cations, so they compare only between sites with like neighbours, and to about 0.03 electron. A positive imbalance makes Vzz more positive, but uneven p orbitals, which aren't counted, often outweigh it.", "At La and Mg, a coarser mesh of k-points may change the gradient by up to a quarter, or by 0.04 × 10²¹ V/m² where it is small."]}, "run_times": {"this_property": ["r²SCAN single point with electric field gradients (14 atoms, 648 k-points): 18 s on 16 vCPUs (AMD EPYC).", "r²SCAN single point with electric field gradients (14 atoms, 300 k-points): 26 s on 4 vCPUs (AMD EPYC).", "r²SCAN single point (14 atoms, 300 k-points): 38 s on 4 vCPUs (AMD EPYC).", "Together these used 9.1 vCPU-minutes."]}}